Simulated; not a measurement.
{"formula": "La4CoGa", "space_group": "C2/c", "property": "magnetic ground state among collinear orders", "method": {"name": "r²SCAN", "program": "dft", "known_error": "On metals of V to Ni other than oxides and halides in our tests, it told rightly whether a magnet has a net moment or is an antiferromagnet in 82 of 96, made strong magnets' net moments 14% too large on average, and gave moments to 13 of 22 that have no magnetic order. Its competing phases and elements may have used any of our builds. Put on one zero, their energies agreed within 0.13 meV per atom in nine of ten, but about one magnetic run in fifty ended in another state."}, "notes": ["The moments are spins alone, and a site's is that within a sphere whose radius is about 0.4 of its atom's shortest bond.", "A label such as La1 counts that element's sites, in the structure's order.", "Moments that are too large can reverse the polarisation's sign, as they do in iron.", "r²SCAN puts the magnetic metals Cr, Fe and Co too low in energy beside many of their compounds, so one that has been made can seem unstable, most of all where that element is among its competing phases.", "In our tests r²SCAN made most magnetic metals' net moments too large, a few by over half. A weak moment can be several times too large, and even a large one may not be real."], "caution": "Some of these results are doubtful; see the notes after them.", "values": {"magnetic_order": "ferromagnetic", "kind_of_order_is_decided_in_this_method": true, "net_moment_μB_per_formula_unit": 0.79, "magnetisation_T": 0.052, "site_moments_μB": {"La1": 0.05, "La2": -0.05, "Co": 0.83, "Ga": -0.03}, "spin_polarisation_at_fermi_level_percent": -14, "list_of_orders": [{"order": "parallel spins", "energy_meV_per_magnetic_atom": 0}, {"order": "spins opposed in none of the Co–Co pairs at 3.18 Å, half at 7.87 Å and 1/4 at 7.98 Å", "energy_meV_per_magnetic_atom": 9.6}, {"order": "spins opposed in none of the Co–Co pairs at 3.18 Å, all at 7.87 Å and half at 7.98 Å", "energy_meV_per_magnetic_atom": 20}, {"order": "spins opposed in none of the Co–Co pairs at 3.18 Å, none at 7.87 Å and all at 7.98 Å", "energy_meV_per_magnetic_atom": 26}, {"order": "spins opposed in all of the Co–Co pairs at 3.18 Å, all at 7.87 Å and none at 7.98 Å (0.6 μB on Co)", "energy_meV_per_magnetic_atom": 36}]}, "structure": {"cell": {"a": 8.966, "b": 14.313, "c": 6.35, "beta": 120.17}, "sites": [["La", "8f", 0.1202, 0.187, 0.0847], ["La", "8f", 0.2298, 0.4385, 0.3292], ["Co", "4e", 0, 0.0086, 0.25], ["Ga", "4e", 0, 0.6243, 0.25]], "relaxed_in": "r²SCAN", "starting_structure": "a calculated one from the Alexandria database"}, "ground_state": {"method": "r²SCAN", "program": "dft", "energy_above_hull_meV_per_atom": 57}, "notes_on_the_results": {"notes": ["By their coarse meshes of k-points, the list's energies can be several meV off.", "The polarisation is averaged over about 0.1 eV, and is negative since it favours the minority spin.", "This is the lowest state found from 11 collinear starts. The list's distances and energies, per Co, are from rougher runs with fewer k-points, on the structure relaxed from parallel spins. With the two compared states relaxed and with the full k-points, the best other state of short period (spins opposed in none of the pairs at 3.18 Å, all at 7.87 Å and half at 7.98 Å) lies 14.6 meV per Co higher. An order that turns over less often, as with two layers up and two down, or unevenly, as with one spin in four, lies closer to parallel spins, at +7.1 meV per Co with the full k-points, but isn't counted as the best other state. The list leaves out further states, from +44 up."]}}